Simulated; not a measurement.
{"formula": "InGeAsS", "space_group": "P3m1", "property": "Pockels effect", "method": {"name": "r²SCAN perturbation theory for χ⁽²⁾, the Raman tensors and the Born charges, and r²SCAN+rVV10 finite displacements for the vibrations at Γ, in a clamped cell at 0 K and at low optical frequency", "program": "The DFT code, with our own scripts for combining those by Veithen, Gonze and Ghosez's formula", "known_error": "In our tests on three crystals whose gaps in r²SCAN are under 1.5 eV, CdSe's r was 0.9 times the measured one, GaAs's 1.4 times, and CuCl's had the wrong sign."}, "notes": ["r is in Voigt's notation, with x along a and z along c. Symmetry gives the entries that aren't listed, and all change sign in the inverted crystal.", "Each largest value is over all polarisations of the light and directions of the field. The field's sense, which isn't given, is the one that makes r positive, and its parts' signs follow that.", "A field E changes the refractive index n by −n³rE/2."], "caution": "The crystal's structure or ground state is in some doubt; see the notes after the results.", "structure": {"cell": {"a": 3.823, "c": 7.975}, "sites": [["In", "1a", 0, 0, 0], ["Ge", "1a", 0, 0, 0.329], ["As", "1b", "1/3", "2/3", 0.468], ["S", "1c", "2/3", "1/3", 0.8502]], "relaxed_in": "r²SCAN+rVV10", "starting_structure": "a calculated one from the Alexandria database"}, "values": {"largest_r_pm_per_V": 6.52, "largest_n3r_pm_per_V": 142, "largest_n3r_over_the_permittivity_along_the_field_pm_per_V": 16.8, "of_the_largest_r": {"light_polarised": "along c", "field": "along c", "electrons_part_pm_per_V": 4.5, "ions_part_pm_per_V": 2.02, "clamped_permittivity_along_the_field": 8.43, "vibrations_that_give_most": [{"frequency_cm-1": 270, "part_pm_per_V": 1.28, "kinetic_energy": "45% on S, 27% on Ge and 19% on As"}, {"frequency_cm-1": 141, "part_pm_per_V": 0.49, "kinetic_energy": "40% on As, 32% on In, 16% on S and 11% on Ge"}, {"frequency_cm-1": 298, "part_pm_per_V": 0.25, "kinetic_energy": "37% on Ge, 28% on S, 20% on In and 15% on As"}]}, "r_pm_per_V": {"r33": -6.52, "r51": -2.44, "r13": -2.34, "r22": -1.59}, "electrons_parts_pm_per_V": {"r33": -4.5, "r51": -2.46, "r13": -1.95, "r22": -1.92}, "ions_parts_pm_per_V": {"r33": -2.02, "r51": 0.02, "r13": -0.39, "r22": 0.33}, "refractive_indices_for_light_polarised": {"across c": 3.133, "along c": 2.79}}, "ground_state": {"method": "r²SCAN+rVV10", "program": "dft", "energy_above_hull_meV_per_atom": 56, "magnetic_order": "none"}, "notes_on_the_results": {"notes": ["The electrons' response keeps r²SCAN's own gap, which is about 1.3 eV on its k-mesh, though a mesh can miss the band edges. The cell is clamped, as above its acoustic resonances, so the part that a piezoelectric strain adds is left out.", "The product n³r is largest for about the same light and field as r.", "The ratio of n³r to the clamped permittivity along the field is largest for about the same light and field as r.", "The remaining notes are on the crystal's structure and ground state.", "At its size, the gap in r²SCAN+rVV10 is typically 20 to 40% too narrow, by our tests, and can be under half the real one."]}, "run_times": {"this_property": ["r²SCAN DFPT Raman tensors and χ⁽²⁾ with their ground state (4 atoms, 108 k-points, 605-point k-mesh for the density and further k-points of its own for the field's response): 2.2 min on 16 vCPUs (Intel Xeon).", "r²SCAN+rVV10 finite-difference Γ-point phonons with their ground state (4 atoms, 243 k-points): 17 s on 16 vCPUs (Intel Xeon).", "r²SCAN DFPT permittivity and Born charges with their ground state (4 atoms, 243 k-points, 486-point k-mesh for the density and further k-points of its own for the field's response): 93 s on 4 vCPUs (AMD EPYC).", "Together these used 46 vCPU-minutes."]}}